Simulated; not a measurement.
{"formula": "TlDySe2", "space_group": "R-3m", "property": "Seebeck coefficient against doping and temperature", "of": {"carriers": "electrons"}, "method": {"name": "Boltzmann equation at a constant relaxation time, on HSE06's bands without spin–orbit coupling, as our own script fitted them to its levels and r²SCAN's", "program": "Our DFT code and BoltzTraP2 26.3.1", "known_error": "In our only tests with gaps over 1 eV in r²SCAN, on three oxides and TiCoSb, whose gaps reach 2.2 eV, it fell short of all 14 measured coefficients, typically by a third. Those tests were with spin–orbit coupling."}, "notes": ["Each mass is that of one parabolic band with as many electrons and the same conductivity or Seebeck coefficient.", "The values without an axis are for grains of all orientations side by side.", "While one sign of carrier conducts, the coefficient depends on how the relaxation time changes with energy, and not on its length. The second set of values has scattering in proportion to the density of states, which in doped crystals missed measurements by more, nearly always falling short, and sometimes had the wrong sign.", "Doping only moves the Fermi level in the static crystal's bands, which is crude at 10²¹ per cm³. Phonon drag and polarons are left out, and whether the crystal can be so doped or so heated isn't calculated.", "The remaining notes are on the crystal's structure and ground state.", "Dy is calculated as trivalent, with its 4f electrons held in the core, so their moment and levels are left out. Its PAW file is pslibrary's, regenerated with an added f projector that was set by agreement with VASP.", "The gap in r²SCAN+rVV10 is typically 20 to 30% too narrow, by our tests.", "The ground state's values with spin–orbit coupling are our DFT code's without it, plus the changes that VASP finds in r²SCAN, since our DFT code can't add it with our PAW files that hold 4f electrons in the core."], "caution": "Some of these results are doubtful; see the notes after them.", "structure": {"cell": {"a": 4.127, "c": 23.085}, "sites": [["Tl", "3a", 0, 0, 0], ["Dy", "3b", 0, 0, 0.5], ["Se", "6c", 0, 0, 0.2353]], "relaxed_in": "r²SCAN+rVV10", "starting_structure": "a calculated one from the Materials Project"}, "values": {"net_doping_per_cm3": [1e+18, 1e+19, 1e+20, 1e+21], "seebeck_coefficient_microvolt_per_K": {"300 K": [-609, -412, -225, -84], "600 K": [-712, -514, -319, -141], "900 K": [-764, -566, -368, -180]}, "seebeck_coefficient_with_scattering_by_density_of_states_microvolt_per_K": {"300 K": [-542, -345, -161, -59], "600 K": [-651, -454, -261, -107], "900 K": [-712, -514, -319, -142]}, "seebeck_coefficient_by_axis_microvolt_per_K": {"a": {"300 K": [-612, -415, -227, -85], "600 K": [-714, -516, -320, -142], "900 K": [-765, -567, -370, -181]}, "c": {"300 K": [-594, -397, -212, -78], "600 K": [-702, -504, -309, -136], "900 K": [-757, -559, -362, -177]}}, "conductivity_over_relaxation_time_1e18_per_ohm_m_s": {"300 K": [0.046, 0.46, 4.5, 39], "600 K": [0.041, 0.41, 4.0, 38], "900 K": [0.038, 0.38, 3.8, 36]}, "conductivity_over_relaxation_time_by_axis_1e18_per_ohm_m_s": {"a": {"300 K": [0.057, 0.57, 5.6, 50], "600 K": [0.052, 0.52, 5.1, 48], "900 K": [0.048, 0.48, 4.8, 46]}, "c": {"300 K": [0.024, 0.24, 2.2, 17], "600 K": [0.019, 0.19, 1.8, 16], "900 K": [0.017, 0.17, 1.7, 16]}}, "undoped_seebeck_coefficient_microvolt_per_K": {"900 K": 354}, "undoped_seebeck_coefficient_with_scattering_by_density_of_states_microvolt_per_K": {"900 K": 925}, "undoped_seebeck_coefficient_by_axis_microvolt_per_K": {"a": {"900 K": 3}, "c": {"900 K": 791}}, "undoped_conductivity_over_relaxation_time_1e18_per_ohm_m_s": {"900 K": 0.00026}, "undoped_conductivity_over_relaxation_time_by_axis_1e18_per_ohm_m_s": {"a": {"900 K": 0.00022}, "c": {"900 K": 0.00035}}, "undoped_carriers_of_each_sign_per_cm3": {"900 K": 2000000000000000.0}, "fermi_level_above_the_conduction_band_bottom_eV": {"300 K": [-0.12, -0.06, 0.01, 0.13], "600 K": [-0.3, -0.18, -0.05, 0.11], "900 K": [-0.5, -0.32, -0.14, 0.08]}, "conductivity_mass_in_electron_masses": {"300 K": [0.61, 0.61, 0.63, 0.72], "600 K": [0.69, 0.69, 0.7, 0.75], "900 K": [0.74, 0.74, 0.75, 0.78]}, "seebeck_mass_in_electron_masses": {"300 K": [2.5, 2.5, 2.6, 2.9], "600 K": [2.7, 2.7, 2.7, 2.8], "900 K": [2.7, 2.7, 2.7, 2.7]}, "highest_power_factor_over_relaxation_time_1e10_W_per_m_K2_s": {"300 K": 30, "600 K": 75, "900 K": 120}, "doping_at_that_power_factor_per_cm3": {"300 K": 5e+20, "600 K": 9e+20, "900 K": 1e+21}, "seebeck_coefficient_at_that_power_factor_microvolt_per_K": {"300 K": -116, "600 K": -149, "900 K": -180}, "gap_of_these_bands_eV": 1.7}, "ground_state": {"method": "r²SCAN+rVV10", "program": "our DFT code", "energy_above_hull_meV_per_atom": 0, "magnetic_order_without_4f_moments": "none"}, "notes_on_the_results": {"notes": ["The bands are r²SCAN's, corrected by a fit to HSE06's own levels at 58 k-points. Near the edges the fit misses a point that is left out of it by about 6 meV, on average.", "The bands have a gap of 1.70 eV, against a gap of 1.47 eV in r²SCAN. The 4f electrons of Dy are held in the core. That leaves out their moments, which would scatter the carriers, and their levels, which may lie in the gap and trap them.", "Within 0.3 eV of their bottom, the conduction bands have minima at a point near k = (0, 0.43, 1.07) (6 valleys) and at the zone-boundary point k = (0, 0.5, 1) (3 valleys, 0.06 eV higher). Here k is in the reciprocal axes of the conventional cell. Valleys with a barrier of under 15 meV between them count as one. Where two bands cross, the interpolation can make the crossing look like a valley.", "These bands leave out spin–orbit coupling, which our DFT code can't give with the PAW files that we made to hold 4f in the core. It would change the coefficient wherever it splits or moves a band's edge. In VASP's r²SCAN, the bands have a gap of 1.40 eV with it, and a gap of 1.49 eV without.", "The sums count the calculated bands' states within 1.2 eV of the band edges, with BoltzTraP2's limit on the Fermi function's argument (fd._FD_XMAX) set to 60. For the second set, our script finds the mean squared velocity at each energy in bins of 0.005 meV, on up to eight randomly shifted k-meshes.", "BoltzTraP2 interpolated the bands from 422 k-points that symmetry leaves distinct, and misses further points near the edges by about 1 meV. As a check, the sums were repeated with those further points in the interpolation, with other random shifts. That changes the given tables of Seebeck coefficients and conductivities by 1% or less, with a coefficient's size taken as at least 86 μV/K and at most 500.", "The undoped values hang on the gap, and the coefficient above all on the assumption that electrons and holes have the same relaxation time. At 900 K they hold only for a perfect crystal, since a real one's defects can outnumber so few carriers. At 300 and 600 K so few carriers cross the gap that they aren't given.", "The highest power factor is sought among the dopings of 10¹⁷ to 10²¹ per cm³ that give the coefficient the carriers' own sign, and leave the Fermi level within 0.5 eV of the gap. At 900 K it is still rising at one of those limits."]}, "run_times": {"this_property": ["Our DFT code, r²SCAN single point, 2 runs (4 atoms): 5 s (100 k-points) and 6 s (392 k-points) on 4 vCPUs (AMD EPYC).", "Our DFT code, r²SCAN single point with band energies, 9 runs (4 atoms, 100 k-points): from 4 s (bands at 8 k-points) to 11 s (bands at 257 k-points) on 4 vCPUs, summing to 64 s.", "Gaussian-process model of a hybrid's correction to the bands, 3 runs: 1 s each on 4 vCPUs (AMD EPYC), summing to 3 s.", "Our DFT code, HSE06 single point with band energies, 2 runs (4 atoms, 64 k-points, light settings): 85 s (bands at 28 k-points) and 88 s (bands at 20 k-points) on 16 vCPUs (Intel Xeon).", "BoltzTraP2, band interpolation and Boltzmann transport, 2 runs (4 atoms, 4 bands): 8 s (422 irreducible k-points) and 8 s (462 irreducible k-points) on 4 vCPUs (Intel Xeon).", "BoltzTraP2, band interpolation and search for valleys (4 atoms, 4 bands, 422 irreducible k-points): 3 s on 4 vCPUs (AMD EPYC).", "Together these used 53 vCPU-minutes."]}}